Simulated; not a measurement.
{"formula": "Sc2Ge2O7", "space_group": "C2/m", "property": "phonon-limited carrier mobility", "of": {"carriers": "electrons"}, "method": {"name": "An attempt at the iterated Boltzmann equation with all phonons and electron–phonon matrix elements in PBEsol at the structure given, dipoles and quadrupoles included, on bands that our own script fitted to HSE06's, without spin–orbit coupling", "program": "ABINIT 10.8.3, and our DFT code for HSE06's bands", "known_error": "In our tests it found imaginary phonons in several crystals that exist at 300 K, among them halides of silver and thallium, and cubic perovskites."}, "notes": ["The remaining notes are on the crystal's structure and ground state.", "The gap in r²SCAN is typically 20 to 30% too narrow, by our tests."], "caution": "Some of these results are doubtful; see the notes after them.", "values": {"drift_mobility_300K_cm2_per_V_s": null}, "structure": {"cell": {"a": 6.567, "b": 8.7, "c": 4.921, "beta": 102.69}, "sites": [["Sc", "4g", 0, 0.3094, 0], ["Ge", "4i", 0.2368, 0, 0.4037], ["O", "2c", 0, 0, 0.5], ["O", "4i", 0.4128, 0, 0.7295], ["O", "8j", 0.2382, 0.1669, 0.2045]], "relaxed_in": "r²SCAN", "starting_structure": "a calculated one from the Open Quantum Materials Database"}, "ground_state": {"method": "r²SCAN", "program": "our DFT code", "energy_above_hull_meV_per_atom": 10, "magnetic_order": "none"}, "notes_on_the_results": {"notes": ["No value is given, since the crystal has imaginary phonons in PBEsol at this structure, which wasn't relaxed in PBEsol. The crystal may distort, or be held by its atoms' own motion, or PBEsol may be wrong at this structure.", "The run's numbers follow all the same, and may be far off. Its mobility at 300 K came out at 23 cm²/(V s) as a mean over directions, with principal values of 19, 20 and 30. The imaginary phonons, which reach about 6.2i meV, are left out of the scattering. Real phonons near zero energy scatter too strongly, since nothing here stiffens them as the atoms' own motion would at 300 K.", "The electrons lie in one valley at Γ. The band's next minimum is 0.17 eV further from the gap, in one valley at the zone-boundary point k = (0, 1, 0) in the cell's reciprocal vectors.", "Averaged over the electrons at 300 K, their conductivity mass is 0.56 mₑ as a mean over directions and their density-of-states mass 0.56 mₑ. The mobility and that conductivity mass imply that they lose their momentum every 7.3 fs.", "With PBEsol's gap widened by 1.91 eV to HSE06's, the electronic permittivity is 3.4 as a mean over directions. The highest phonon has 131 meV.", "With a third as many wavevectors for the carriers, the mobility is 30% higher, so the value isn't converged.", "The remaining notes are on the crystal's structure and ground state.", "The crystal lies 10 meV per atom above another structure of this formula, one from the Materials Project in space group Fd-3m."]}, "run_times": {"this_property": ["ABINIT, PBEsol search for band valleys with its ground state (11 atoms): 19 min on 32 vCPUs (AMD EPYC).", "ABINIT, PBEsol DFPT electron–phonon coupling with its ground state and iterative Boltzmann mobilities, completed despite an imaginary phonon (11 atoms, 36-point q-mesh, k-meshes up to 22×22×30 near the band edge): 6.1 h on 60 vCPUs (AMD EPYC)."]}}